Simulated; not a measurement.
{"formula": "Cr2TaS6", "space_group": "C2/m", "property": "one free layer's structure and bands, and the energy to peel it off the crystal", "method": {"name": "r²SCAN+rVV10", "program": "dft", "known_error": "Layers with moments or a Hubbard U are all but untested against measurement, and in our tests of r²SCAN+rVV10 on others its exfoliation energies lay within the wide scatter of measurements for three crystals and 35% under the one measurement for a fourth, and of gapless layers only graphene has been compared, whose work function it put 0.3 eV too low."}, "notes": ["The layer's values leave out spin–orbit coupling.", "The free layer keeps the order of spins that it has within the crystal, and no other was tried.", "r²SCAN can give a metal moments that the real one lacks, so the layer's may be false, and so may the bands that it has with them.", "The shortest contact between the crystal's layers is S–S.", "The layer was relaxed with about 14 Å of vacuum between its images, keeping its symmetry, and wasn't tested for distortions or unstable vibrations. Its cell is converged to about 0.3% by its stress, with any steps made between relaxations in fixed cells.", "The space group and the ground state are the bulk crystal's, as are the sizes of the errors in the later notes, though their warnings about the method hold for the layer too.", "The remaining notes are on the crystal's structure and ground state.", "Without a U, r²SCAN+rVV10 can turn an insulating sulfide or selenide with moments into a metal, as r²SCAN did GaV₄S₈ in our tests, though most such metals had no gap in HSE06 either.", "r²SCAN+rVV10 can give a metal moments that are too large, or that the real one lacks, and can choose the wrong order."], "caution": "Some of these results are doubtful; see the notes after them.", "structure": {"free_layer": {"layer_group_in_its_standard_setting": "c2/m11", "cell": {"a": 3.398, "b": 8.676, "gamma": 101.29}, "columns": ["element", "x", "y", "height_Å", "moment_within_its_sphere_μB"], "atoms": [["Cr", 0.6714, 0.3427, -0.021, 2.41], ["Cr", 0.3286, 0.6573, 0.021, -2.41], ["Ta", 0.0, 0.0, 0.0, 0.0], ["S", 0.5569, 0.1138, -1.47, -0.01], ["S", 0.2215, 0.443, -1.409, -0.03], ["S", 0.8842, 0.7684, -1.4, 0.02], ["S", 0.1158, 0.2316, 1.4, -0.02], ["S", 0.7785, 0.557, 1.409, 0.03], ["S", 0.4431, 0.8862, 1.47, 0.01]], "relaxed_in": "r²SCAN+rVV10"}, "bulk_crystal": {"cell": {"a": 15.194, "b": 3.398, "c": 7.056, "beta": 109.12}, "sites": [["Cr", "4i", 0.3298, 0, 0.6565], ["Ta", "2a", 0, 0, 0], ["S", "4i", 0.1682, 0, 0.1008], ["S", "4i", 0.1689, 0, 0.5736], ["S", "4i", 0.4982, 0, 0.7496]], "relaxed_in": "r²SCAN+rVV10", "starting_structure": "a calculated one from the Alexandria database"}}, "values": {"exfoliation_energy_meV_per_Å2": 20.3, "exfoliation_energy_meV_per_atom": 65, "exfoliation_energy_from_a_better_stacking_meV_per_Å2": 22.3, "layer_band_gap_eV": 0.0, "layer_states_at_fermi_level_per_eV_per_atom": 0.31, "layer_work_function_eV": 6.27, "layer_magnetic_order": "antiferromagnetic", "layer_thickness_between_outermost_nuclei_Å": 2.94, "layer_strain_when_freed_percent": 0.0, "layer_spacing_in_the_crystal_Å": 5.95, "shortest_contact_between_layers_Å": 3.54}, "ground_state": {"method": "r²SCAN+rVV10", "program": "dft", "energy_above_hull_meV_per_atom": 64, "magnetic_order": "antiferromagnetic"}, "notes_on_the_results": {"notes": ["By an estimate from runs of rigid layers, the crystal would gain 2.0 meV/Å² by sliding its layers to another stacking.", "The remaining notes are on the crystal's structure and ground state.", "Against the structure on which the magnetic orders were first compared, the lowest one's relaxation strains the crystal by up to 2.6% and shifts atoms by up to 0.10 Å."]}, "run_times": {"this_property": ["r²SCAN+rVV10 single point, 11 runs (spin-polarised): from 23 s (9 atoms, 112 k-points, cell with vacuum) to 2.4 min (18 atoms, 672 k-points) on 16 vCPUs (AMD EPYC), summing to 18 min.", "r²SCAN+rVV10 relaxation in a fixed cell (9 atoms, 112 k-points, spin-polarised, cell with vacuum, 4 steps): 34 s on 16 vCPUs (AMD EPYC).", "r²SCAN+rVV10 single point with band energies (9 atoms, 112 k-points, bands at 157 k-points, spin-polarised, cell with vacuum): 41 s on 16 vCPUs (AMD EPYC).", "Together these used 5.2 vCPU-hours."]}}